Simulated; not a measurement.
{"formula": "Co5Ni6Pd", "space_group": "Cmmm", "property": "magnetocrystalline anisotropy and orbital moments", "method": {"name": "r²SCAN with spin–orbit coupling, in the projected form, by second variation, summed by tetrahedra, without the spins' canting", "program": "dft", "known_error": "On 20 ferromagnetic metals in our tests, given their measured structures and orders, it had the measured easy direction for 16 and the anisotropy constant within a factor of two for 10, but another order can reverse its sign. r²SCAN has no unique form for spins that can tilt. On 60 random magnets with small cells, in the DFT code but with smearing, older PAW data and coarser k-meshes, the spin–orbit part in its multicollinear form, which we trust less, differed from the projected form's by a median of 21%, and had the other sign for 6."}, "notes": ["The anisotropy field is 2K/M, the magnetic hardness is √(K/μ₀M²), and the bound on the energy product is for a coercivity as large as that field.", "The anisotropy is for 0 K, and includes the dipolar energy. We haven't tested the orbital moments against measurements.", "An element's sites are numbered as they come in the structure.", "The remaining notes are on the crystal's structure and ground state.", "r²SCAN puts the magnetic metals Cr, Fe and Co too low in energy beside many of their compounds, so one that has been made can seem unstable, most of all where that element is among its competing phases.", "r²SCAN can give a metal moments that are too large, or that the real one lacks, and can choose the wrong order."], "values": {"anisotropy_constant_MJ_per_m3": 0.19, "anisotropy_energy_meV_per_magnetic_atom": 0.014, "easy_axis": "c", "hard_axis": "b", "direction_is_clear_of_the_k_point_error": true, "anisotropy_field_T": 0.37, "magnetic_hardness_parameter": 0.38, "bound_on_the_energy_product_kJ_per_m3": 266, "spin_magnetisation_T": 1.28, "orbital_moments_μB": {"spins along c": {"Co1": 0.087, "Co2": 0.089, "Co3": 0.082, "Ni1": 0.053, "Ni2": 0.05, "Pd": 0.025}, "spins along a": {"Co1": 0.078, "Co2": 0.081, "Co3": 0.082, "Ni1": 0.05, "Ni2": 0.047, "Pd": 0.029}}}, "structure": {"cell": {"a": 3.518, "b": 10.4, "c": 7.229}, "sites": [["Co", "2a", 0, 0, 0], ["Co", "4i", 0, 0.3343, 0], ["Co", "4j", 0, 0.3229, 0.5], ["Ni", "4l", 0, 0.5, 0.2425], ["Ni", "8n", 0, 0.1691, 0.2436], ["Pd", "2d", 0, 0, 0.5]], "relaxed_in": "r²SCAN", "starting_structure": "a calculated one from the Alexandria database"}, "ground_state": {"method": "r²SCAN", "program": "dft", "energy_above_hull_meV_per_atom": 33, "magnetic_order": "ferromagnetic"}, "notes_on_the_results": {"notes": ["Spin–orbit coupling is added to the collinear state by second variation. In r²SCAN the spin moments within atomic spheres are Co1 2.01, Co2 2.03, Co3 2.10, Ni1 0.83, Ni2 0.83, Pd 0.29 μB. The magnetic atoms are taken to be those of Co1, Co2, Co3, Ni1 and Ni2.", "The easiest direction is c. Spins along a cost 0.0140 meV per magnetic atom more, and along b, the hardest, 0.0546. The barrier between the first two is K = 0.186 MJ/m³, to within about 0.038 from the k-points and how they are summed.", "In meV per magnetic atom, the energy along a less that along c is made of +0.0200 from spin–orbit coupling in second variation with smearing, −0.0004 from removing the smearing and −0.0057 from the dipolar fields between the atoms (without a sample's shape). Half the change in each element's spin–orbit energy is Co +0.0355, Ni −0.0104, Pd −0.0042. That splits what two elements cause together equally between them, and would add up to the first part if second order were exact.", "Orbital moments are means over a site's atoms, projected on orthogonalised (Löwdin) atomic orbitals, in second variation, and positive where parallel to the atom's spin.", "The dipolar part is summed over the spin density of the run without spin–orbit coupling. It leaves out each atom's field on itself, taking an atom to be all the points that lie nearest to it.", "In its projected form, r²SCAN sees the spin density only along the direction that is being tested, so a tilt of the spins away from that direction has no exchange field. Symmetry lets the spins cant when they lie along some of these directions. The projected form leaves out the energy of that canting, which can exceed the whole anisotropy, and reverse its sign.", "The finest k-mesh has 2,592 points. The directions' energies are summed on it by tetrahedra, which have no smearing but converge more slowly with the k-mesh. The density, the spin and orbital moments and the elements' shares have a Gaussian smearing of 0.1 eV. The PAW data and the cutoff, of 561 eV, are the defaults of the DFT code."]}, "run_times": {"this_property": ["r²SCAN single point (12 atoms, 324 k-points, spin-polarised): 16 s on 8 vCPUs (AMD EPYC).", "NumPy and SciPy, dipolar sum over the spin density: 2 s on 8 vCPUs (AMD EPYC).", "r²SCAN single point with force-theorem magnetic anisotropy, continued from the converged state (12 atoms, 324 k-points, 2,592-point k-mesh for the non-self-consistent bands, spin-polarised): 2.9 min on 8 vCPUs (AMD EPYC).", "Together these used 26 vCPU-minutes."]}}